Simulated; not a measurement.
{"formula": "Mg2Au3Zn5", "space_group": "Cmc2_1", "property": "relaxed structure and formation energy", "method": {"name": "r²SCAN", "program": "our DFT code", "known_error": "On alloys and other crystals with few anions or none in our tests, it missed measured formation enthalpies by 0.05 eV per atom and volumes by 1.5% on average. Its competing phases and elements may have used any of our builds. Put on one zero, their energies agreed within 0.13 meV per atom in nine of ten, but about one magnetic run in fifty ended in another state."}, "notes": ["A learned potential took the relaxation's first steps, and DFT finished it. No distortion of lower symmetry was looked for, except any that an order of spins or orbitals brings, so the crystal may be unstable against one.", "The values with spin–orbit coupling rest on a further run, with no atom moved. All the others leave it out. In our tests on six compounds, our DFT code and VASP differed by 0.01 eV per atom on average in the coupling's effect on the formation energy.", "The hull is built from a list of measured and predicted phases of these elements, in the same method. Most of those were relaxed by a learned potential and then loosely by DFT, which in a few left the potential's cell as it was.", "In our tests the cohesive energies of 22 transition metals missed by 0.4 eV per atom on average, and a compound carries its elements' errors in proportion.", "The states at the Fermi level are averaged over about 0.1 eV.", "A label such as Mg1 counts that element's sites, in the structure's order.", "The formation energy is relative to hcp Mg, fcc Au and hcp Zn.", "Our list of phases has no other structure of this formula, so none was compared."], "structure": {"cell": {"a": 4.32, "b": 25.109, "c": 6.205}, "sites": [["Mg", "4a", 0, 0.0248, 0], ["Mg", "4a", 0, 0.3015, 0.2694], ["Au", "4a", 0, 0.1232, 0.7908], ["Au", "4a", 0, 0.2732, 0.7877], ["Au", "4a", 0, 0.4692, 0.7974], ["Zn", "4a", 0, 0.0915, 0.3819], ["Zn", "4a", 0, 0.1936, 0.0842], ["Zn", "4a", 0, 0.1948, 0.4887], ["Zn", "4a", 0, 0.3777, 0.6], ["Zn", "4a", 0, 0.4304, 0.189]], "relaxed_in": "r²SCAN", "before_relaxation": {"source": "a calculated one from the Alexandria database", "space_group": "Cmc2_1", "cell": {"a": 4.34, "b": 25.316, "c": 6.375}, "sites": [["Mg", "4a", 0, 0.0248, 0], ["Mg", "4a", 0, 0.302, 0.2672], ["Au", "4a", 0, 0.1231, 0.7901], ["Au", "4a", 0, 0.2717, 0.7861], ["Au", "4a", 0, 0.4692, 0.7958], ["Zn", "4a", 0, 0.0923, 0.3824], ["Zn", "4a", 0, 0.1933, 0.084], ["Zn", "4a", 0, 0.1946, 0.4862], ["Zn", "4a", 0, 0.377, 0.6027], ["Zn", "4a", 0, 0.4309, 0.1871]]}}, "values": {"formation_energy_eV_per_atom": -0.297, "energy_above_hull_meV_per_atom": 28, "cohesive_energy_eV_per_atom": 2.4, "band_gap_eV": 0.0, "states_at_fermi_level_per_eV_per_atom": 0.23, "unenhanced_sommerfeld_coefficient_mJ_per_K2_per_mol_of_atoms": 0.55, "density_g_per_cm3": 9.54, "volume_Å3_per_atom": 16.83, "magnetic_order": "none", "formation_energy_with_spin_orbit_eV_per_atom": -0.312, "band_gap_with_spin_orbit_eV": 0.0, "states_at_fermi_level_with_spin_orbit_per_eV_per_atom": 0.24, "dimensions_of_bonding": 3, "is_polar": true, "nearest_neighbours_Å": {"Zn–Zn": 2.51, "Au–Zn": 2.54, "Mg–Zn": 2.78, "Mg–Au": 2.79}, "neighbours": {"Mg1": "5 Au (1 at 2.79, 2 at 2.85 and 2 at 2.86 Å), 8 Zn at 2.90 to 3.41 Å and 2 Mg at 3.34 Å", "Mg2": "8 Zn at 2.78 to 3.28 Å and 6 Au at 2.86 to 3.29 Å", "Au1": "7 Zn at 2.54 to 2.89 Å and 3 Mg (1 at 2.79 and 2 at 2.87 Å)", "Au2": "7 Zn at 2.62 to 2.87 Å and 4 Mg (2 at 2.86, 1 at 3.07 and 1 at 3.29 Å)", "Au3": "5 Zn at 2.60 to 2.69 Å and 4 Mg (2 at 2.85 and 2 at 2.86 Å)", "Zn1": "3 Au (1 at 2.66 and 2 at 2.69 Å), 6 Zn at 2.68 to 3.16 Å and 2 Mg at 2.90 and 3.01 Å", "Zn2": "4 Zn (1 at 2.51, 2 at 2.81 and 1 at 3.16 Å), 4 Au (1 at 2.54, 2 at 2.64 and 1 at 2.72 Å) and 3 Mg (2 at 2.92 and 1 at 2.94 Å)", "Zn3": "2 Zn at 2.51 and 2.68 Å, 4 Au (1 at 2.60, 2 at 2.62 and 1 at 2.70 Å) and 3 Mg (2 at 2.78 and 1 at 3.00 Å)", "Zn4": "4 Au (1 at 2.60, 1 at 2.87 and 2 at 2.89 Å), 3 Mg (1 at 2.81 and 2 at 3.32 Å) and 5 Zn (2 at 2.81, 1 at 2.87 and 2 at 2.89 Å)", "Zn5": "4 Au (1 at 2.61 and 3 at 2.62 Å), 3 Zn (1 at 2.87 and 2 at 2.93 Å) and 3 Mg (2 at 3.11 and 1 at 3.28 Å)"}, "shortest_distances_of_other_pairs_Å": {"Au–Au": 3.47}, "lowest_mixture_of_other_formulas": [{"formula": "MgAuZn", "space_group": "Cmcm", "share_of_atoms": 0.6, "formation_energy_eV_per_atom": -0.421, "structure_is_from": "Alexandria"}, {"formula": "AuZn3", "space_group": "Pm-3n", "share_of_atoms": 0.4, "formation_energy_eV_per_atom": -0.18, "structure_is_from": "the Materials Project"}], "energy_above_that_mixture_meV_per_atom": 28}, "notes_on_the_results": {"notes": ["No lower state came from starting with parallel spins."]}, "run_times": {"relaxation_and_ground_state": ["The learned potential PET-MAD, first guess at the structure, which DFT may not use (20 atoms): 18 s on 4 vCPUs (Intel Xeon).", "Our DFT code, r²SCAN single point, 2 runs (20 atoms): 28 s (36 k-points, spin-polarised) and 56 s (120 k-points, light settings) on 4 vCPUs (Intel Xeon).", "Our DFT code, r²SCAN single point, 3 runs (20 atoms): from 32 s to 45 s (both of those: 120 k-points, spin-polarised, light settings) on 16 vCPUs (Intel Xeon), summing to 1.8 min.", "Our DFT code, r²SCAN relaxation, 2 runs (20 atoms): 35 s (336 k-points, 4 steps) and 65 s (120 k-points, 6 steps) on 16 vCPUs.", "Our DFT code, r²SCAN single point with band energies (20 atoms, 189 k-points, bands at 125 k-points): 29 s on 16 vCPUs (AMD EPYC).", "Our DFT code, r²SCAN single point with density of states (20 atoms, 100 k-points, 800-point k-mesh for the density of states): 66 s on 16 vCPUs (Intel Xeon).", "Our DFT code, r²SCAN+SOC single point with density of states (20 atoms, 100 k-points, 800-point k-mesh for the density of states): 7.3 min on 16 vCPUs (Intel Xeon).", "Together these used 3.4 vCPU-hours."]}}